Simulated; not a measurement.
{"formula": "TiTa3Fe8", "space_group": "R3m", "property": "magnetic moments under pressure", "method": {"name": "r²SCAN, from cells of slightly less and more volume with the shape and atoms relaxed, at 0 K", "program": "dft", "known_error": "In our tests of r²SCAN on three strongly magnetic metals, the net moment's fall with pressure was within 12% of the measured one in two of them, but three times too small in YFe₂, and in 29 crystals whose d ln m/d ln V was 1 or more, another meta-GGA found no magnetic order in half, and typically differed by a factor of two in the rest."}, "notes": ["The values leave out spin–orbit coupling.", "The remaining notes are on the crystal's structure and ground state.", "r²SCAN puts the magnetic metals Cr, Fe and Co too low in energy beside many of their compounds, so one that has been made can seem unstable, most of all where that element is among its competing phases.", "A non-collinear magnetic order, of which none was calculated, may be lower.", "r²SCAN can give a metal moments that are too large, or that the real one lacks, and can choose the wrong order."], "values": {"log_moment_slope_with_log_volume": 1.32, "hydrostatic_bulk_modulus_GPa": 182}, "structure": {"cell": {"a": 4.835, "c": 23.725}, "sites": [["Ti", "3a", 0, 0, 0], ["Ta", "3a", 0, 0, 0.1249], ["Ta", "3a", 0, 0, 0.4999], ["Ta", "3a", 0, 0, 0.6253], ["Fe", "3a", 0, 0, 0.3125], ["Fe", "3a", 0, 0, 0.8126], ["Fe", "9b", 0.1666, 0.8334, 0.3955], ["Fe", "9b", 0.1665, 0.8335, 0.8963]], "relaxed_in": "r²SCAN", "starting_structure": "a calculated one from the Alexandria database"}, "ground_state": {"method": "r²SCAN", "program": "dft", "energy_above_hull_meV_per_atom": 6, "magnetic_order": "ferrimagnetic"}, "notes_on_the_results": {"notes": ["With 2% less and more volume (steps of 0.02 in ln V), and the shape and atoms relaxed, in the same magnetic order, the pressure changes by +3.79 and −3.47 GPa, which is a bulk modulus of 182 GPa. Each 1% of volume changes a by 0.33% and c by 0.35%.", "The integral of the spin density's size, which is 1.91 μB per atom, changes by −2.68% when squeezed and by +2.61% when stretched, so d ln m/d ln V is 1.32. The net moment changes by −0.391 and +0.378 μB per formula unit."]}, "run_times": {"this_property": ["r²SCAN relaxation in a fixed cell, 5 runs (12 atoms, 500 k-points, spin-polarised): from 34 s to 97 s (both of those: 3 steps) on 16 vCPUs (Intel Xeon), summing to 4.6 min."]}}